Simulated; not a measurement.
{"formula": "CuIr2Te4", "space_group": "Fd-3m", "property": "plasma frequency and Fermi velocity", "method": {"name": "r²SCAN", "program": "The DFT code and BoltzTraP2 26.3.1", "known_error": "In our tests on 28 metals, its plasma frequencies missed the measured ones by 13% in the median and were mostly too high, most of all in the magnets Fe and FeSn, at 1.7 and 2.6 times the measured."}, "notes": ["BoltzTraP2 interpolated the bands from 165 irreducible k-points. The sums over the Fermi surface are at 300 K, without spin–orbit coupling. The plasma frequency is Drude's, unscreened. All electrons are taken to have one mean free path λ, which isn't calculated. Correlations that make electrons heavier are left out."], "caution": "The crystal's structure or ground state is in some doubt; see the notes after the results.", "values": {"plasma_frequency_eV": 2.27, "rms_fermi_velocity_1e5_m_per_s": 2.77, "resistivity_times_mean_free_path_1e-16_ohm_m2": 28.5}, "structure": {"origin_choice": 2, "cell": {"a": 11.063}, "sites": [["Cu", "8a", 0.125, 0.125, 0.125], ["Ir", "16d", 0.5, 0.5, 0.5], ["Te", "32e", 0.2602, 0.2602, 0.2602]], "relaxed_in": "r²SCAN", "starting_structure": "a calculated one from the Open Quantum Materials Database"}, "ground_state": {"method": "r²SCAN", "program": "dft", "energy_above_hull_meV_per_atom": 7, "magnetic_order": "none"}, "notes_on_the_results": {"notes": ["On their own k-mesh, these sums have 0.62 states per eV and atom at the Fermi level.", "The remaining notes are on the crystal's structure and ground state.", "Spin–orbit coupling takes the ground state's density of states at the Fermi level from 0.59 to 0.34 per eV per atom. So large a change may come from a sharp peak, and is then unreliable."]}, "run_times": {"this_property": ["r²SCAN single point with band energies, 2 runs (14 atoms, 5×5×5 k-mesh): 23 s (bands at 35 k-points) and 42 s (bands at 16 k-points) on 4 vCPUs.", "r²SCAN single point with band energies, 5 runs (14 atoms, 5×5×5 k-mesh): from 12 s (bands at 72 k-points) to 38 s (bands at 320 k-points) on 16 vCPUs, summing to 2.2 min.", "BoltzTraP2, band interpolation and Boltzmann transport, 4 runs (14 atoms, 4 bands): from 3 s (16 irreducible k-points) to 4 s (165 irreducible k-points) on 4 vCPUs (AMD EPYC), summing to 13 s.", "Together these used 40 vCPU-minutes."]}}